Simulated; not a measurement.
{"formula": "NaZnO", "space_group": "C2/m", "property": "spin–orbit splittings at the band edges", "method": {"name": "r²SCAN with spin–orbit coupling", "program": "dft", "known_error": "In our tests on 11 semiconductors with no atom heavier than tellurium, r²SCAN's split-off energies were typically 5% under the measured ones (in Carrier and Wei, arXiv:cond-mat/0403409), while its gaps are usually too narrow, and its spin splittings have had only one test against measurement (Sakano et al., arXiv:1205.3005)."}, "notes": ["The bands, and so the gap, were made self-consistent with spin–orbit coupling, with no atom moved.", "The crystal has an inversion, which with time reversal keeps every level twofold, so no band's spins are split.", "Coordinates of k are in the reciprocal axes of the conventional cell.", "The remaining notes are on the crystal's structure and ground state.", "The gap of an oxide of Zn, Cd, In or tetravalent Sn in r²SCAN is often half the real one."], "values": {"r²SCAN_gap_without_the_coupling_eV": 1.13, "r²SCAN_gap_with_the_coupling_eV": 1.13, "valence_top_at": "near k = (0, 0.48, 0.5)", "conduction_bottom_at": "zone-boundary point k = (0.5, 0.5, −0.5)", "valence_spin_splitting_meV": 0, "valence_spin_splitting_coefficient_α_eV_Å": 0, "conduction_spin_splitting_meV": 0, "conduction_spin_splitting_coefficient_α_eV_Å": 0}, "structure": {"cell": {"a": 11.081, "b": 4.06, "c": 5, "beta": 110.9}, "sites": [["Na", "4i", 0.2327, 0, 0.2009], ["Zn", "4i", 0.494, 0, 0.7299], ["O", "4i", 0.3622, 0, 0.8988]], "relaxed_in": "r²SCAN", "starting_structure": "a calculated one from the Alexandria database"}, "ground_state": {"method": "r²SCAN", "program": "dft", "energy_above_hull_meV_per_atom": 100, "magnetic_order": "none"}, "notes_on_the_results": {"notes": ["Without the coupling, neither edge is a threefold level that lies clear of the other bands, so no split-off energy is given."]}, "run_times": {"this_property": ["r²SCAN+SOC single point with band energies (6 atoms, 100 k-points, with a search for the band edges over many further k-points): 11 s on 16 vCPUs (Intel Xeon)."]}}